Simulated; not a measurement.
{"formula": "YPdPtIn", "space_group": "P-6m2", "property": "relaxed structure and formation energy", "method": {"name": "r²SCAN", "program": "our DFT code", "known_error": "On alloys and other crystals with few anions or none in our tests, it missed measured formation enthalpies by 0.05 eV per atom and volumes by 1.5% on average. Its competing phases and elements may have used any of our builds. Put on one zero, their energies agreed within 0.13 meV per atom in nine of ten, but about one magnetic run in fifty ended in another state."}, "notes": ["A learned potential took the relaxation's first steps, and DFT finished it. No distortion of lower symmetry was looked for, except any that an order of spins or orbitals brings, so the crystal may be unstable against one.", "The values with spin–orbit coupling rest on a further run, with no atom moved. All the others leave it out. In our tests on six compounds, our DFT code and VASP differed by 0.01 eV per atom on average in the coupling's effect on the formation energy.", "The hull is built from a list of measured and predicted phases of these elements, in the same method. Most of those were relaxed by a learned potential and then loosely by DFT, which in a few left the potential's cell as it was.", "In our tests the cohesive energies of 22 transition metals missed by 0.4 eV per atom on average, and a compound carries its elements' errors in proportion.", "The states at the Fermi level are averaged over about 0.1 eV.", "A label such as Y1 counts that element's sites, in the structure's order.", "The formation energy is relative to hcp Y (ferromagnetic in r²SCAN, unlike the real metal; the moments lower that metal by about 40 meV per Y atom), fcc Pd (ferromagnetic in r²SCAN, unlike the real metal; the moments lower that metal by about 10 meV per Pd atom), fcc Pt and tetragonal In."], "values": {"formation_energy_eV_per_atom": -0.985, "energy_above_hull_meV_per_atom": 8, "cohesive_energy_eV_per_atom": 5.06, "band_gap_eV": 0.0, "states_at_fermi_level_per_eV_per_atom": 0.57, "unenhanced_sommerfeld_coefficient_mJ_per_K2_per_mol_of_atoms": 1.35, "density_g_per_cm3": 10.39, "volume_Å3_per_atom": 20.19, "magnetic_order": "none", "formation_energy_with_spin_orbit_eV_per_atom": -0.968, "band_gap_with_spin_orbit_eV": 0.0, "states_at_fermi_level_with_spin_orbit_per_eV_per_atom": 0.59, "dimensions_of_bonding": 3, "is_polar": false, "nearest_neighbours_Å": {"Pt–In": 2.74, "Pd–In": 2.75, "Y–Pd": 3.0, "Y–Pt": 3.01}, "neighbours": {"Y1": "6 Pt at 3.01 Å, 2 Pd at 3.04 Å and 6 In at 3.46 Å", "Y2": "6 Pd at 3.00 Å, 2 Pt at 3.02 Å and 6 In at 3.46 Å", "Pd": "3 In at 2.75 Å, 1 Pd at 2.89 Å, 4 Y (3 at 3.00 and 1 at 3.04 Å) and 3 Pt at 3.07 Å", "Pt": "3 In at 2.74 Å, 1 Pt at 2.93 Å, 4 Y (3 at 3.01 and 1 at 3.02 Å) and 3 Pd at 3.07 Å", "In": "3 Pt at 2.74 Å, 3 Pd at 2.75 Å and 6 Y at 3.46 Å"}, "lowest_mixture_of_other_formulas": [{"formula": "Y2PdPt3In2", "space_group": "P3m1", "share_of_atoms": 0.367, "formation_energy_eV_per_atom": -1.034, "structure_is_from": "OQMD"}, {"formula": "YPtIn", "space_group": "P-62m", "share_of_atoms": 0.337, "formation_energy_eV_per_atom": -1.126, "structure_is_from": "the Materials Project"}, {"formula": "YPd3", "space_group": "Pm-3m", "share_of_atoms": 0.184, "formation_energy_eV_per_atom": -0.883, "structure_is_from": "the Materials Project"}, {"formula": "Pd13In9", "space_group": "P-3m1", "share_of_atoms": 0.112, "formation_energy_eV_per_atom": -0.588, "structure_is_by_analogy": true}], "energy_above_that_mixture_meV_per_atom": 2}, "structure": {"cell": {"a": 4.558, "c": 8.974}, "sites": [["Y", "1a", 0, 0, 0], ["Y", "1d", "1/3", "2/3", 0.5], ["Pd", "2g", 0, 0, 0.3392], ["Pt", "2h", "1/3", "2/3", 0.1632], ["In", "2i", "2/3", "1/3", 0.2497]], "relaxed_in": "r²SCAN", "before_relaxation": {"source": "a calculated one from the Open Quantum Materials Database", "space_group": "P-6m2", "cell": {"a": 4.603, "c": 8.985}, "sites": [["Y", "1a", 0, 0, 0], ["Y", "1d", "1/3", "2/3", 0.5], ["Pd", "2g", 0, 0, 0.3386], ["Pt", "2h", "1/3", "2/3", 0.1635], ["In", "2i", "2/3", "1/3", 0.2498]]}}, "repeats": [{"of": "relaxation and ground state", "report": ["VASP relaxed YPdPtIn again in r²SCAN, from our DFT code's structure but with its own starting spins, with VASP's own PAW files and energies of the elements. Our DFT code's values are in brackets.", "It has space group P-6m2, with a = 4.563 Å (4.558 Å), c = 8.965 Å (8.974 Å), and no atom shifted by more than 0.012 Å within the cell.", "Formation energy: −0.988 eV per atom (−0.985).", "Volume: 20.21 Å³ per atom (20.19).", "Gap: 0.00 eV (0.00)."], "run_times": {"this_calculation": ["The learned potential PET-OMat, finite-difference Hessian to precondition DFT's relaxation, 2 runs (8 atoms): 8 to 9 s each on 4 vCPUs (Intel Xeon)."]}}], "notes_on_the_results": {"notes": ["The crystal lies 8 meV per atom above another structure of this formula, one from OQMD in space group P6_3mc. That structure has a formation energy of −0.993 eV per atom and 20.2 Å³ per atom, and is listed with 8 atoms in its primitive cell. On its own mesh of k-points, that structure's gap is zero in r²SCAN.", "No lower state came from starting with parallel or opposed spins."]}, "run_times": {"relaxation_and_ground_state": ["The learned potential PET-MAD, first guess at the structure, which DFT may not use (8 atoms): 12 s on 4 vCPUs (Intel Xeon).", "Our DFT code, r²SCAN single point, 7 runs (8 atoms): from 11 s (256 k-points, light settings) to 20 s (256 k-points, spin-polarised, light settings) on 4 vCPUs, summing to 1.7 min.", "Our DFT code, r²SCAN single point, 3 runs (16 atoms, 128 k-points, spin-polarised, light settings): 17 to 29 s each on 16 vCPUs, summing to 70 s.", "Our DFT code, r²SCAN relaxation (8 atoms, 320 k-points, 4 steps): 18 s on 4 vCPUs (AMD EPYC).", "Our DFT code, r²SCAN single point with band energies (8 atoms, 405 k-points, bands at 147 k-points): 42 s on 4 vCPUs (Intel Xeon).", "Our DFT code, r²SCAN single point with density of states (8 atoms, 196 k-points, 1,568-point k-mesh for the density of states): 23 s on 4 vCPUs (AMD EPYC).", "Our DFT code, r²SCAN+SOC single point with density of states (8 atoms, 196 k-points, 1,568-point k-mesh for the density of states): 27 s on 16 vCPUs (AMD EPYC).", "Together these used 39 vCPU-minutes."]}}